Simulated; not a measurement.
{"formula": "Ba8As5Br", "space_group": "I-4", "property": "electric field gradients and quadrupole couplings", "method": {"name": "r²SCAN+rVV10", "program": "dft", "known_error": "In our tests on 74 crystals, 83 quadrupole couplings of various elements lay typically 10% from the measured ones, and within 25% four times in five, though small ones can be far off."}, "notes": ["The gradients are for atoms at rest. Vzz is the tensor's principal value of largest size. A coupling is the size of eQVzz/h, for the isotope's tabulated quadrupole moment Q (Stone, IAEA, INDC(NDS)-0833, 2021). A site's number counts its element's sites in the structure's order.", "The remaining notes are on the crystal's structure and ground state.", "The gap in r²SCAN+rVV10 is typically 20 to 30% too narrow, by our tests."], "caution": "Some of these results are doubtful; see the notes after them.", "structure": {"cell": {"a": 9.96, "c": 9.918}, "sites": [["Ba", "8g", 0.0679, 0.3122, 0.9346], ["Ba", "8g", 0.0768, 0.1695, 0.3076], ["As", "2a", 0, 0, 0], ["As", "8g", 0.1305, 0.2461, 0.6229], ["Br", "2c", 0, 0.5, 0.25]], "relaxed_in": "r²SCAN+rVV10", "starting_structure": "a calculated one, made by putting other elements into a structure from the Materials Project or the Crystallography Open Database and relaxing it with the learned potential PET-OMat"}, "values": {"sites": {"Ba1": {"Vzz_1e21_V_per_m2": 7.65, "asymmetry": 0.39, "isotope": "137Ba", "quadrupole_coupling_size_MHz": 43.7, "highest_NQR_line_MHz": 22.4}, "Ba2": {"Vzz_1e21_V_per_m2": 10.1, "asymmetry": 0.91, "isotope": "137Ba", "quadrupole_coupling_size_MHz": 57.6, "highest_NQR_line_MHz": 32.6}, "As1": {"Vzz_1e21_V_per_m2": 5.12, "asymmetry": 0.0, "isotope": "75As", "quadrupole_coupling_size_MHz": 38.5, "highest_NQR_line_MHz": 19.2}, "As2": {"Vzz_1e21_V_per_m2": 4.39, "asymmetry": 0.79, "isotope": "75As", "quadrupole_coupling_size_MHz": 33.0, "highest_NQR_line_MHz": 18.1}, "Br": {"Vzz_1e21_V_per_m2": 1.54, "asymmetry": 0.0, "Vzz_axis": "along c", "isotope": "79Br", "quadrupole_coupling_size_MHz": 11.5, "highest_NQR_line_MHz": 5.74}}}, "ground_state": {"method": "r²SCAN+rVV10", "program": "dft", "energy_above_hull_meV_per_atom": 0, "magnetic_order": "none"}, "notes_on_the_results": {"notes": ["By Löwdin's projections, Br's p orbital along the axis of Vzz holds 1.79 electrons, and the two across it 1.79 each on average. These counts move charge from anions to cations, so they compare only between sites with like neighbours, and to about 0.03 electron. In our tests an imbalance of under 0.2 electron followed the gradient poorly.", "Where the asymmetry is near 1, Vzz's sign and axis say little."]}, "run_times": {"this_property": ["r²SCAN+rVV10 single point with electric field gradients (14 atoms, 96 k-points): 13 s on 16 vCPUs (AMD EPYC).", "r²SCAN+rVV10 single point (14 atoms, 96 k-points): 15 s on 16 vCPUs (AMD EPYC).", "Together these used 7.5 vCPU-minutes."]}}